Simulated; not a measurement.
{"formula": "FeGe2", "space_group": "C2/m", "property": "plasma frequency and Fermi velocity", "method": {"name": "r²SCAN", "program": "The DFT code and BoltzTraP2 26.3.1", "known_error": "In our tests on 28 metals, its plasma frequencies missed the measured ones by 13% in the median and were mostly too high, most of all in the magnets Fe and FeSn, at 1.7 and 2.6 times the measured."}, "notes": ["BoltzTraP2 interpolated the bands from 314 irreducible k-points. The sums over the Fermi surface are at 300 K, without spin–orbit coupling. The plasma frequency is Drude's, unscreened. All electrons are taken to have one mean free path λ, which isn't calculated. Correlations that make electrons heavier are left out.", "These are the figures of the magnetic order that is given, and can change much with that order.", "The remaining notes are on the crystal's structure and ground state.", "r²SCAN puts the magnetic metals Cr, Fe and Co too low in energy beside many of their compounds, so one that has been made can seem unstable, most of all where that element is among its competing phases.", "r²SCAN can give a metal moments that are too large, or that the real one lacks, and can choose the wrong order."], "caution": "The crystal's structure or ground state is in some doubt; see the notes after the results.", "structure": {"cell": {"a": 8.659, "b": 3.275, "c": 7.21, "beta": 120.39}, "sites": [["Fe", "4i", 0.1509, 0, 0.1883], ["Ge", "4i", 0.1581, 0, 0.5495], ["Ge", "4i", 0.4034, 0, 0.1071]], "relaxed_in": "r²SCAN", "starting_structure": "a calculated one from the Alexandria database"}, "values": {"plasma_frequency_eV": 2.55, "rms_fermi_velocity_1e5_m_per_s": 3.77, "resistivity_times_mean_free_path_1e-16_ohm_m2": 29.8, "lowest_plasma_frequency_eV": 1.83, "highest_plasma_frequency_eV": 3.27, "resistivity_times_mean_free_path_along_best_axis_1e-16_ohm_m2": 18.5, "resistivity_times_mean_free_path_along_worst_axis_1e-16_ohm_m2": 49.8}, "ground_state": {"method": "r²SCAN", "program": "dft", "energy_above_hull_meV_per_atom": 166, "magnetic_order": "antiferromagnetic"}, "notes_on_the_results": {"notes": ["The plasma frequency is 3.27 eV along b, 2.33 at 19° from c and 1.83 at 19° from the normal to the bc plane, with a root mean square of 2.55. On their own k-mesh, these sums have 0.26 states per eV and atom at the Fermi level.", "The resistivity times λ is 18.5 × 10⁻¹⁶ Ω m² along b, 37.7 at 11° from [10−1] and 49.8 along [101], with a harmonic mean of 29.8.", "The remaining notes are on the crystal's structure and ground state.", "Another structure of this formula, one from the Materials Project in space group I4/mcm, lies 37 meV per atom below the crystal."]}, "run_times": {"this_property": ["r²SCAN single point with band energies, 3 runs (12 atoms, 528 k-points, spin-polarised): from 27 s (bands at 124 k-points) to 56 s (bands at 320 k-points) on 16 vCPUs (AMD EPYC), summing to 2.1 min.", "BoltzTraP2, band interpolation and Boltzmann transport, 2 runs (12 atoms, 10 bands): 5 s (124 irreducible k-points) and 5 s (314 irreducible k-points) on 4 vCPUs (AMD EPYC).", "Together these used 35 vCPU-minutes."]}}